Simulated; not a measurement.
{"formula": "K3Mn2F7", "space_group": "I4/mmm", "property": "dielectric response", "method": {"name": "r²SCAN+U (U = 1.7 eV on Mn) finite displacements for the vibrations and the Born charges, by forces and Berry phases, and HSE06 perturbation theory for the electronic permittivity, at 0 K, in its magnetic order and averaged over that order's domains", "program": "dft", "known_error": "In our tests of this method on magnetic insulators in which HSE06 gave a value, most of them with a U, the electronic permittivity was typically 5% from the measured one (12 crystals, whose mean errors reached 10%), and the static one typically 7% (15, many measured at room temperature, whose mean errors reached 21%)."}, "notes": ["Perturbation theory here doesn't take r²SCAN with spin, so the electronic permittivity is HSE06's, on the same structure.", "The indices and the reflectance, at normal incidence, hold well below the gap and above the vibrations, and the polarisability is by Clausius and Mossotti's relation. A single permittivity is a mean over directions, and the single index and the reflectance follow from the mean electronic permittivity. The principal indices are listed lowest first, and the birefringence is their spread.", "Tensors have x along a and y in the plane of a and b, and a Born tensor is that of the atom at its site's listed position, with a row for each direction of the field. An element's sites are numbered in the structure's order.", "The listed frequencies are harmonic, at Γ and transverse, with each degenerate set given once. Stability away from Γ wasn't calculated.", "The remaining notes are on the crystal's structure and ground state.", "In our tests on five chlorides and bromides, the gap in r²SCAN with a U was up to 1.5 eV too narrow. We have tested no fluoride, whose gap may be several eV too narrow.", "r²SCAN+U can choose the wrong magnetic order, or give one to a crystal that really has none."], "structure": {"cell": {"a": 4.189, "c": 21.516}, "sites": [["K", "2a", 0, 0, 0], ["K", "4e", 0, 0, 0.1849], ["Mn", "4e", 0, 0, 0.4017], ["F", "2b", 0, 0, 0.5], ["F", "4e", 0, 0, 0.3046], ["F", "8g", 0, 0.5, 0.0962]], "relaxed_in": "r²SCAN+U (U = 1.7 eV on Mn)", "starting_structure": "a calculated one from the Materials Project"}, "values": {"static_permittivity": 10.4, "electronic_permittivity": 2.07, "ionic_permittivity": 8.29, "refractive_index": 1.44, "principal_refractive_indices": [1.436, 1.442, 1.442], "birefringence": 0.006, "reflectance_below_the_gap": 0.032, "electronic_polarisability_Å3_per_formula_unit": 11.9, "static_permittivity_tensor": [[12.3, 0, 0], [0, 12.3, 0], [0, 0, 6.51]], "electronic_permittivity_tensor": [[2.08, 0, 0], [0, 2.08, 0], [0, 0, 2.06]], "born_charges_e": [{"site": "K1", "mean": 1.17, "tensor": [[1.19, 0, 0], [0, 1.19, 0], [0, 0, 1.13]]}, {"site": "K2", "mean": 1.17, "tensor": [[1.13, 0, 0], [0, 1.13, 0], [0, 0, 1.25]]}, {"site": "Mn", "mean": 2.27, "tensor": [[2.31, 0, 0], [0, 2.31, 0], [0, 0, 2.19]]}, {"site": "F1", "mean": -1.14, "tensor": [[-0.89, 0, 0], [0, -0.89, 0], [0, 0, -1.65]]}, {"site": "F2", "mean": -1.14, "tensor": [[-0.95, 0, 0], [0, -0.95, 0], [0, 0, -1.52]]}, {"site": "F3", "mean": -1.16, "tensor": [[-1.75, 0, 0], [0, -0.89, 0], [0, 0, -0.83]]}], "infrared_active_frequencies_cm-1": [78, 88, 116, 128, 133, 152, 182, 218, 363, 425, 431], "permittivity_that_each_adds": [1.17, 3.75, 0.34, 0.56, 0.13, 0.36, 1.03, 0.27, 0.26, 0.38, 0.03], "other_optical_frequencies_cm-1": [58, 92, 127, 135, 140, 143, 173, 173, 268, 403, 424], "highest_polar_longitudinal_frequency_cm-1": 496}, "ground_state": {"method": "r²SCAN+U", "program": "dft", "energy_above_hull_meV_per_atom": 0, "magnetic_order": "antiferromagnetic"}, "notes_on_the_results": {"notes": ["Of the 8.29 that the ions add to the mean permittivity, 3.75 comes from the vibration at 88 cm⁻¹ (kinetic energy 62% K and 37% F), 1.17 from that at 78 cm⁻¹ (79% K and 21% F) and 1.03 from that at 182 cm⁻¹ (55% F and 43% Mn). The polar vibrations' mean frequency, weighted by what each adds and taken over inverse squares, is 102 cm⁻¹.", "The lowest optical vibration's kinetic energy is 38% K, 33% F and 29% Mn, and the highest one's 92% F.", "The structure's symmetry forbids piezoelectricity.", "For comparison, the crystal was relaxed again and calculated wholly in PBEsol, with a U of 3.9 eV on Mn. Its volume there is 0.1% larger. Its gap on the k-mesh is then 3.83 eV. That gives a mean electronic permittivity of 2.23 and a static one of 14.1, with the lowest vibration at 54 cm⁻¹. That relaxation, and any run in PBEsol with phonons or Berry phases, count in this record's times, but not in its values."]}, "run_times": {"this_property": ["r²SCAN+U finite-difference Γ-point phonons with their ground state (24 atoms, 32 k-points, spin-polarised): 2.3 min on 16 vCPUs (AMD EPYC).", "r²SCAN+U single point with Berry-phase polarisation, 17 runs (24 atoms, 4×4×4 k-mesh, spin-polarised): 11 to 38 s each on 16 vCPUs, summing to 7.4 min.", "HSE06 single point (24 atoms, 15 k-points, spin-polarised): 31 s on 16 vCPUs (AMD EPYC).", "HSE06 DFPT permittivity and Born charges with their ground state (24 atoms, 15 k-points, further k-points of its own for the field's response, spin-polarised): 3.3 min on 32 vCPUs (AMD EPYC).", "PBEsol+U single point (24 atoms, 32 k-points, spin-polarised): 13 s on 4 vCPUs (AMD EPYC).", "PBEsol+U single point (24 atoms, 100 k-points, spin-polarised): 14 s on 16 vCPUs (AMD EPYC).", "PBEsol+U relaxation (24 atoms, 32 k-points, spin-polarised, 5 steps): 15 s on 16 vCPUs (AMD EPYC).", "PBEsol+U single point with band energies, 2 runs (24 atoms, 100 k-points, spin-polarised): 15 s (bands at 25 k-points) and 29 s (bands at 75 k-points) on 16 vCPUs (AMD EPYC).", "PBEsol+U DFPT Γ-point phonons, permittivity and Born charges with their ground state (24 atoms, 36 k-points, further k-points of its own for the field's response, spin-polarised): 85 s on 16 vCPUs (AMD EPYC).", "Together these used 5.2 vCPU-hours."]}}